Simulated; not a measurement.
{"formula": "La3RuRh", "space_group": "P2_1/c", "property": "electric field gradients and quadrupole couplings", "method": {"name": "r²SCAN", "program": "dft", "known_error": "In our tests on 74 crystals, 83 quadrupole couplings of various elements lay typically 10% from the measured ones, and within 25% four times in five, though small ones can be far off."}, "notes": ["The gradients are for atoms at rest. Vzz is the tensor's principal value of largest size. A coupling is the size of eQVzz/h, for the isotope's tabulated quadrupole moment Q (Stone, IAEA, INDC(NDS)-0833, 2021). A site's number counts its element's sites in the structure's order."], "caution": "Some of these results are doubtful; see the notes after them.", "structure": {"cell": {"a": 8.782, "b": 7.575, "c": 8.593, "beta": 106.11}, "sites": [["La", "4e", 0.0432, 0.0077, 0.2231], ["La", "4e", 0.2927, 0.6743, 0.1044], ["La", "4e", 0.3488, 0.2086, 0.025], ["Ru", "4e", 0.03, 0.1893, 0.4922], ["Rh", "4e", 0.4069, 0.5231, 0.816]], "relaxed_in": "r²SCAN", "starting_structure": "a calculated one from the Alexandria database"}, "values": {"sites": {"La1": {"Vzz_1e21_V_per_m2": 8.22, "asymmetry": 0.64, "Vzz_axis": "towards a neighbouring Ru", "isotope": "139La", "quadrupole_coupling_size_MHz": 40.9, "highest_NQR_line_MHz": 8.39}, "La2": {"Vzz_1e21_V_per_m2": 5.61, "asymmetry": 0.95, "Vzz_axis": "at 13° to its shortest bond (to Ru)", "isotope": "139La", "quadrupole_coupling_size_MHz": 27.9, "highest_NQR_line_MHz": 5.41}, "La3": {"Vzz_1e21_V_per_m2": -7.34, "asymmetry": 0.44, "Vzz_axis": "towards a neighbouring Rh", "isotope": "139La", "quadrupole_coupling_size_MHz": 36.6, "highest_NQR_line_MHz": 7.68}, "Ru": {"Vzz_1e21_V_per_m2": -9.83, "asymmetry": 0.54, "isotope": "101Ru", "quadrupole_coupling_size_MHz": 109, "highest_NQR_line_MHz": 31.2}, "Rh": {"Vzz_1e21_V_per_m2": 5.16, "asymmetry": 0.88}}}, "ground_state": {"method": "r²SCAN", "program": "dft", "energy_above_hull_meV_per_atom": 54, "magnetic_order": "none"}, "notes_on_the_results": {"notes": ["At Ru and Rh, a coarser mesh of k-points may change the gradient by up to a quarter, or by 0.04 × 10²¹ V/m² where it is small.", "Where the asymmetry is near 1, Vzz's sign and axis say little."]}, "run_times": {"this_property": ["r²SCAN single point with electric field gradients, 2 runs (20 atoms): 28 s (168 k-points) and 67 s (360 k-points) on 16 vCPUs."]}}